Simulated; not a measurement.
{"formula": "CoCO3", "space_group": "Cmcm", "property": "refractive index and optical absorption", "method": {"name": "r²SCAN+U by independent particles, moved to HSE06's gap, without excitons, local fields, phonons or spin–orbit coupling", "program": "dft", "known_error": "We have no test on magnets, and in our tests on 54 other crystals with direct gaps over 1.2 eV, it missed the refractive index measured below the gap by 3% on average."}, "notes": ["In a magnet one shift for all transitions is crude, and those within an ion's own shell, which colour many such crystals, are missing.", "The onsets share the error of HSE06's gap. In our tests on 44 magnetic insulators of 3d metals, HSE06 missed the measured gap, mostly an edge of absorption, by 0.7 eV on average, and was usually too wide.", "Coordinates of k are in the reciprocal axes of the conventional cell.", "The remaining notes are on the crystal's structure and ground state.", "In our tests on oxides, the gap in r²SCAN with a U missed measured ones by 0.5 eV on average, and was about as often too wide as too narrow.", "r²SCAN+U can choose the wrong magnetic order, or give one to a crystal that really has none."], "structure": {"cell": {"a": 3.233, "b": 8.158, "c": 7.419}, "sites": [["Co", "4a", 0, 0, 0], ["C", "4c", 0, 0.2849, 0.25], ["O", "4c", 0, 0.1285, 0.25], ["O", "8f", 0, 0.3631, 0.099]], "relaxed_in": "r²SCAN+U (U = 2.3 eV on Co)", "starting_structure": "a calculated one from the Alexandria database"}, "values": {"refractive_index_at_long_wavelengths": 1.79, "electronic_permittivity": 3.21, "refractive_index_at_589_nm": 1.82, "refractive_index_at_589_nm_by_polarisation": {"along a": 1.68, "along b": 1.89, "along c": 1.87}, "birefringence_at_long_wavelengths": 0.201, "birefringence_at_589_nm": 0.214, "abbe_number": 42, "onset_of_direct_absorption_at_1_per_μm_eV": 4.75, "onset_above_band_gap_eV": 0.05, "onset_of_direct_absorption_at_10_per_μm_eV": 5.49, "direct_absorption_at_589_nm_per_μm": 0, "efficiency_of_an_ideal_solar_cell_0.5_μm_thick_by_direct_absorption_percent": 0.0}, "measured": ["Measured on CoCO3 (R-3c): refractive index 1.6 (at 589 nm, along c).", "Measured on CoCO3 (R-3c): refractive index 1.855 (at 589 nm, in the basal plane).", "Measured on CoCO3 (R-3c): refractive index 1.6 (at 589 nm, along c, 298 K).", "Measured on CoCO3 (R-3c): refractive index 1.855 (at 589 nm, in the basal plane, 298 K).", "Measured on CoCO3 (phase not stated): size of the birefringence 0.00025 (single crystal, at 590 nm, 4.2 K, spontaneous magnetic birefringence in basal plane, light propagating along c).", "Measured on CoCO3 (sphaerocobaltite, R-3c): size of the birefringence 0.254."], "ground_state": {"method": "r²SCAN+U", "program": "dft", "energy_above_hull_meV_per_atom": 41, "magnetic_order": "antiferromagnetic"}, "notes_on_the_results": {"notes": ["Every transition is moved up by 1.20 eV, which makes the least direct gap 4.71 eV, as in HSE06. That is also its band gap, to within 0.02 eV.", "The transition across r²SCAN+U's least direct gap, at a point near k = (0.54, 0, 0), is weak: its Kane energy 2|p|²/m is 0.02 eV, as a mean over polarisations (0.00 along a, 0.05 along b and 0.01 along c). No transition at that point up to 3.0 eV higher has a mean Kane energy of 1 eV.", "Some polarisation reaches 1 per μm at 4.72 eV, and at 4.83 eV all of them do, a spread of 0.11 eV. By axis, it is first reached at 4.83 eV along a, 4.72 eV along b and 4.78 eV along c.", "Up to 12 eV, the mean ε₂, smoothed by 0.1 eV, has peaks of 1.6 at 6.2 eV and 3.7 at 7.9 eV.", "The remaining notes are on the crystal's structure and ground state.", "The crystal lies 41 meV per atom above another structure of this formula, a measured one (COD 9007713) in space group R-3c."]}, "run_times": {"this_property": ["HSE06 single point with band energies (10 atoms, 81 k-points, bands at 12 k-points, spin-polarised): 16 s on 16 vCPUs (AMD EPYC).", "r²SCAN+U single point with independent-particle optics (10 atoms, 432 k-points, 216-point k-mesh for the optics, 74 bands, k·p interpolation between the k-points, spin-polarised): 17 s on 16 vCPUs (AMD EPYC).", "r²SCAN+U single point with independent-particle optics (10 atoms, 432 k-points, 1 k-point for the optics, 26 empty bands, spin-polarised): 44 s on 16 vCPUs (Intel Xeon).", "Together these used 21 vCPU-minutes."]}}